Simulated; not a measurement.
{"formula": "TlPuS2", "space_group": "R-3m", "property": "magnetic ground state among collinear orders", "method": {"name": "r²SCAN+rVV10", "program": "dft", "known_error": "On compounds of Ce, Yb and the actinides in our tests, it told rightly whether a magnet has a net moment or is an antiferromagnet in 29 of 41, and gave moments to 30 of 43 that have no magnetic order."}, "notes": ["The moments are spins alone, and a site's is that within a sphere whose radius is about 0.4 of its atom's shortest bond.", "The values with spin–orbit coupling rest on a further run, with no atom moved and the spins started along c. All the others leave it out. A small change in an actinide's spin doesn't show that the coupling matters little.", "A partly filled 5f shell has several states in r²SCAN, and a calculation can end in one that is up to 0.1 eV per atom above the lowest, with another gap and another ranking of the magnetic orders.", "The moments on plutonium are the spins alone, without the orbital moment, which opposes the spin and is usually as large or larger. The real moments on plutonium, and their order, may be quite different, or they may vanish. With five 5f electrons plutonium's real moment is about 1 μB at most, and with six it is zero, so a larger spin here doesn't mean a larger real moment.", "r²SCAN puts the filled 5f levels of plutonium too high and the empty ones too low, so the real gap may be much wider than r²SCAN's."], "caution": "Some of these results are doubtful; see the notes after them.", "structure": {"cell": {"a": 4.114, "c": 22.06}, "sites": [["Tl", "3a", 0, 0, 0], ["Pu", "3b", 0, 0, 0.5], ["S", "6c", 0, 0, 0.2339]], "relaxed_in": "r²SCAN+rVV10", "starting_structure": "a calculated one from the Alexandria database"}, "values": {"magnetic_order": "antiferromagnetic", "kind_of_order_is_decided_in_this_method": false, "net_moment_μB_per_formula_unit": 0.0, "site_moments_μB": {"Pu": [4.73, -4.73], "S": [0.06, -0.06]}, "with_spin_orbit": {"sizes_of_spin_moments_μB": {"Pu": 4.54}}, "without_it_on_the_same_k_points": {"sizes_of_spin_moments_μB": {"Pu": 4.73}}, "list_of_orders_from_another_structure_or_filling": [{"order": "the ground state's order (spins opposed in none of the Pu–Pu pairs at 4.10 Å and all at 7.72 Å)", "energy_meV_per_magnetic_atom": -1.9}, {"order": "parallel spins", "energy_meV_per_magnetic_atom": 0}, {"order": "spins opposed in all of the Pu–Pu pairs at 4.10 Å and none at 7.72 Å", "energy_meV_per_magnetic_atom": 11.2}, {"order": "spins opposed in all of the Pu–Pu pairs at 4.10 Å and all at 7.72 Å", "energy_meV_per_magnetic_atom": 12.0}]}, "ground_state": {"method": "r²SCAN+rVV10", "program": "dft", "energy_above_hull_meV_per_atom": 0}, "notes_on_the_results": {"notes": ["By their coarse meshes of k-points, the list's energies can be several meV off.", "The runs in the list of orders had another structure, spin state or filling of the orbitals than the ground state, so their energies don't measure the coupling of its spins.", "The magnetic order is undecided, since the lowest states are too close to rank with confidence. One of them has a net moment of 5.0 μB per formula unit, and the values are for another. Spins are parallel out to 7.13 Å, and opposed in all of the Pu–Pu pairs at 7.73 Å and in none at 8.23 Å. The spins form alternating (001) layers, 7.4 Å apart.", "This is the lowest state found from 14 collinear starts. The list's distances and energies, per Pu, are from rougher runs with fewer k-points, on one structure close to the final one. With the two compared states relaxed and with the full k-points, this state lies 1.0 meV per Pu below parallel spins. In the rougher runs, an opposed order at −1.9 meV per Pu has a gap in r²SCAN+rVV10 that is 0.06 eV wider than parallel spins'. The list leaves out further states, from +13.4 up.", "Parallel spins gain 175 meV per Pu on leaving the crystal's symmetry, under which the electrons share a degenerate level's orbitals equally. That comes from filling some of those orbitals rather than others, together with the distortion, and mostly from the filling if the atoms hardly move. The comparison of the orders allows for it.", "Spin–orbit coupling, which the search of orders leaves out, splits an f shell's levels by itself, so the real crystal may gain nothing by distorting.", "A distortion to a lower symmetry strains the crystal by up to 0.8%, which is averaged out in the structure that is given."]}}